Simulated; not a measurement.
{"formula": "Ba3SeS2", "space_group": "Immm", "property": "electronic permittivity and Born charges", "method": {"name": "HSE06 perturbation theory, with the ions held, on the structure from r²SCAN+rVV10", "program": "dft", "known_error": "In our tests of HSE06 on 19 crystals without moments, the electronic permittivity was typically 2% from the measured one, and at worst 35% too low."}, "notes": ["The indices and the reflectance, at normal incidence, hold well below the gap and above the vibrations, and the polarisability is by Clausius and Mossotti's relation. A single permittivity is a mean over directions, and the single index and the reflectance follow from the mean electronic permittivity. The principal indices are listed lowest first, and the birefringence is their spread.", "Tensors have x along a and y in the plane of a and b, and a Born tensor is that of the atom at its site's listed position, with a row for each direction of the field. An element's sites are numbered in the structure's order.", "The structure's stability wasn't tested in HSE06.", "The remaining notes are on the crystal's structure and ground state.", "The gap in r²SCAN+rVV10 is typically 20 to 30% too narrow, by our tests."], "caution": "Some of these results are doubtful; see the notes after them.", "values": {"electronic_permittivity": 4.42, "refractive_index": 2.1, "principal_refractive_indices": [2.101, 2.102, 2.104], "birefringence": 0.002, "reflectance_below_the_gap": 0.126, "electronic_polarisability_Å3_per_formula_unit": 25.8, "electronic_permittivity_tensor": [[4.42, 0, 0], [0, 4.43, 0], [0, 0, 4.42]], "born_charges_e": [{"site": "Ba1", "mean": 2.55, "tensor": [[2.53, 0, 0], [0, 2.61, 0], [0, 0, 2.51]]}, {"site": "Ba2", "mean": 2.55, "tensor": [[2.56, 0, 0], [0, 2.51, 0], [0, 0, 2.57]]}, {"site": "Se", "mean": -2.47, "tensor": [[-2.45, 0, 0], [0, -2.5, 0], [0, 0, -2.47]]}, {"site": "S", "mean": -2.59, "tensor": [[-2.6, 0, 0], [0, -2.56, 0], [0, 0, -2.6]]}]}, "structure": {"cell": {"a": 4.568, "b": 6.471, "c": 13.714}, "sites": [["Ba", "2a", 0, 0, 0], ["Ba", "4i", 0, 0, 0.328], ["Se", "2d", 0.5, 0, 0.5], ["S", "4j", 0.5, 0, 0.166]], "relaxed_in": "r²SCAN+rVV10", "starting_structure": "a calculated one from the Alexandria database"}, "ground_state": {"method": "r²SCAN+rVV10", "program": "dft", "energy_above_hull_meV_per_atom": 6, "magnetic_order": "none"}, "notes_on_the_results": {"notes": ["Those differ slightly, which adds to the error of any difference between the runs, and can by itself fail a check.", "The field's k-mesh was a little too coarse. So HSE06's response is corrected by two thirds of the change that r²SCAN shows from that mesh to a converged one, since HSE06's electronic permittivity changed by about that share in our tests. Uncorrected, the mean electronic permittivity is 4.36."]}, "run_times": {"this_property": ["HSE06 single point (6 atoms, 24 k-points): 8 s on 16 vCPUs (AMD EPYC).", "HSE06 DFPT permittivity and Born charges with their ground state (6 atoms, 24 k-points): 10 min on 16 vCPUs (AMD EPYC).", "r²SCAN DFPT permittivity and Born charges with their ground state (6 atoms, 24 k-points): 71 s on 4 vCPUs (Intel Xeon).", "r²SCAN DFPT permittivity and Born charges with their ground state (6 atoms, 72 k-points, further k-points of its own for the field's response): 31 s on 4 vCPUs (AMD EPYC).", "Together these used 2.8 vCPU-hours."]}}